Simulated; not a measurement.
{"formula": "Ti5Ga2Al", "space_group": "I4/mmm", "property": "relaxed structure and formation energy", "method": {"name": "r²SCAN", "program": "dft", "known_error": "On alloys and other crystals with few anions or none in our tests, it missed measured formation enthalpies by 0.05 eV per atom and volumes by 1.5% on average. Its competing phases and elements may have used any of our builds. Put on one zero, their energies agreed within 0.13 meV per atom in nine of ten, but about one magnetic run in fifty ended in another state."}, "notes": ["A learned potential took the relaxation's first steps, and DFT finished it. No distortion of lower symmetry was looked for, except any that an order of spins or orbitals brings, so the crystal may be unstable against one.", "The hull is built from a list of measured and predicted phases of these elements, in the same method. Most of those were relaxed by a learned potential and then loosely by DFT, which in a few left the potential's cell as it was.", "In our tests the cohesive energies of 22 transition metals missed by 0.4 eV per atom on average, and a compound carries its elements' errors in proportion.", "The states at the Fermi level are averaged over about 0.1 eV.", "A label such as Ti1 counts that element's sites, in the structure's order.", "The formation energy is relative to ω-Ti (lower in r²SCAN than its usual form), α-Ga and fcc Al.", "Our list of phases has no other structure of this formula, so none was compared."], "structure": {"cell": {"a": 4.005, "c": 16.011}, "sites": [["Ti", "2a", 0, 0, 0], ["Ti", "8g", 0, 0.5, 0.1289], ["Ga", "4e", 0, 0, 0.2496], ["Al", "2b", 0, 0, 0.5]], "relaxed_in": "r²SCAN", "before_relaxation": {"source": "a calculated one from the Alexandria database", "space_group": "I4/mmm", "cell": {"a": 4.025, "c": 16.009}, "sites": [["Ti", "2a", 0, 0, 0], ["Ti", "8g", 0, 0.5, 0.1283], ["Ga", "4e", 0, 0, 0.2493], ["Al", "2b", 0, 0, 0.5]]}}, "values": {"formation_energy_eV_per_atom": -0.398, "energy_above_hull_meV_per_atom": 64, "cohesive_energy_eV_per_atom": 4.48, "band_gap_eV": 0.0, "states_at_fermi_level_per_eV_per_atom": 1.04, "unenhanced_sommerfeld_coefficient_mJ_per_K2_per_mol_of_atoms": 2.46, "density_g_per_cm3": 5.25, "volume_Å3_per_atom": 16.05, "magnetic_order": "none", "dimensions_of_bonding": 3, "is_polar": false, "nearest_neighbours_Å": {"Ti–Ga": 2.78, "Ti–Al": 2.83}, "neighbours": {"Ti1": "4 Al at 2.83 Å and 8 Ti at 2.88 Å [cuboctahedron]", "Ti2": "4 Ga (2 at 2.78 and 2 at 2.79 Å), 6 Ti (4 at 2.83 and 2 at 2.88 Å) and 2 Al at 2.88 Å [cuboctahedron]", "Ga": "8 Ti (4 at 2.78 and 4 at 2.79 Å) and 4 Ga at 2.83 Å [cuboctahedron]", "Al": "12 Ti (4 at 2.83 and 8 at 2.88 Å) [cuboctahedron]"}, "lowest_mixture_of_other_formulas": [{"formula": "Ti5Ga3", "space_group": "I4/mcm", "share_of_atoms": 0.667, "formation_energy_eV_per_atom": -0.507, "structure_is_from": "the Materials Project"}, {"formula": "Ti3Al", "space_group": "P6_3/mmc", "share_of_atoms": 0.167, "formation_energy_eV_per_atom": -0.296, "structure_is_from": "the Materials Project"}, {"formula": "TiAl", "space_group": "P4/mmm", "share_of_atoms": 0.167, "formation_energy_eV_per_atom": -0.444, "structure_is_from": "the Materials Project"}], "energy_above_that_mixture_meV_per_atom": 64}, "notes_on_the_results": {"notes": ["No lower state came from starting with parallel or opposed spins. The first, coarse run had moments, which died in the relaxation."]}, "run_times": {"relaxation_and_ground_state": ["The learned potential PET-MAD, first guess at the structure, which DFT may not use (8 atoms): 9 s on 4 vCPUs (Intel Xeon).", "r²SCAN single point, 15 runs (8 atoms): from 7 s (243 k-points, light settings) to 24 s (243 k-points, spin-polarised, light settings) on 4 vCPUs (AMD EPYC), summing to 3.4 min.", "r²SCAN single point, 3 runs (16 atoms, spin-polarised, light settings): from 10 s (196 k-points) to 17 s (200 k-points) on 16 vCPUs (AMD EPYC), summing to 40 s.", "r²SCAN relaxation, 2 runs (8 atoms, 400 k-points, spin-polarised): 9 s (5 steps) and 18 s (6 steps) on 16 vCPUs (AMD EPYC).", "r²SCAN single point with band energies (8 atoms, 400 k-points, bands at 157 k-points): 19 s on 4 vCPUs (AMD EPYC).", "Together these used 33 vCPU-minutes."]}}